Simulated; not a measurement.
{"formula": "C12H13B2N", "space_group": "P-1", "property": "orbital make-up of the electronic states", "method": {"name": "r²SCAN+rVV10, with Löwdin's projections of the states", "program": "our DFT code", "known_error": "In our tests on 61 crystals, our DFT code and VASP agreed within 0.05 eV on a centre and 1 point on a share nine times in ten, but another choice of orbitals often changes a share by 10 to 60% of itself, and typically moves a centre by 0.1 eV, or by 0.3 for an early metal's d and 0.7 for a metal's p."}, "notes": ["Our DFT code projects the states on free atoms' orbitals, made orthogonal by Löwdin's method, and our own script averages over energy, so counts and shares are approximate.", "A shell's centre is the mean energy of the middle 80% of its filled states, over all its element's atoms, and its marks are the means around their 10% and 90% points. Its count includes its share of the bonds, so a formally empty shell has one too.", "What a shell has below the lowest energy that is counted, as in the 2s bands of N, O and F, is left out, so its count can be short.", "Energies are from the valence-band top, and states are counted down to −12 eV. A shell may have gaps between its marks, so its centre is a mean and needn't be a level. Weight in a distant band can pull a mark far out, and the centre too.", "The shares of the highest filled and the lowest empty state are means over any states that are degenerate with them. Those within 0.3 eV can differ, since a flatter band nearby can outweigh that state.", "The rest of the states lies in shells that aren't named, such as most elements' outer s, or in no orbital, as between the atoms.", "The remaining notes are on the crystal's structure and ground state.", "In a crystal of molecules, the gap in r²SCAN+rVV10 was typically 35 to 45% narrower than by G₀W₀ in our tests."], "values": {"filled_shells": {"C 2p": {"electrons_per_atom": 2.8, "centre_eV": -5.06, "lower_mark_eV": -9.3, "upper_mark_eV": -1.3}, "H 1s": {"electrons_per_atom": 0.8, "centre_eV": -5.15, "lower_mark_eV": -9.2, "upper_mark_eV": -2.5}, "B 2p": {"electrons_per_atom": 2.4, "centre_eV": -3.44, "lower_mark_eV": -7.0, "upper_mark_eV": -1.6}, "N 2p": {"electrons_per_atom": 2.8, "centre_eV": -6.38, "lower_mark_eV": -9.9, "upper_mark_eV": -2.5}}, "shares_within_0.3_eV_of_the_valence_band_top_percent": {"C 2p": 84, "B 2p": 12, "H 1s": 2, "the rest": 1}, "shares_within_0.3_eV_of_the_conduction_band_bottom_percent": {"C 2p": 74, "N 2p": 15, "B 2p": 6, "H 1s": 1, "the rest": 4}, "shares_of_the_highest_filled_state_percent": {"C 2p": 85, "B 2p": 12, "H 1s": 2, "the rest": 1}, "shares_of_the_lowest_empty_state_percent": {"C 2p": 87, "N 2p": 7, "H 1s": 1, "the rest": 5}}, "structure": {"cell": {"a": 6.802, "b": 8.803, "c": 9.078, "alpha": 69.05, "beta": 90.05, "gamma": 82.34}, "sites": [["C", "2i", 0.1778, 0.3779, 0.1577], ["C", "2i", 0.1912, 0.29, 0.3188], ["C", "2i", 0.1975, 0.296, 0.0502], ["C", "2i", 0.2253, 0.1187, 0.3699], ["C", "2i", 0.2304, 0.126, 0.1007], ["C", "2i", 0.2449, 0.0357, 0.2622], ["C", "2i", 0.2449, 1.0058, 0.6755], ["C", "2i", 0.2491, 0.9962, 0.5259], ["C", "2i", 0.2806, 0.8595, 0.3474], ["C", "2i", 0.2776, 0.8625, 0.8066], ["C", "2i", 0.3133, 0.7111, 0.787], ["C", "2i", 0.3141, 0.7046, 0.638], ["H", "2i", 0.0822, 0.7882, 0.1725], ["H", "2i", 0.0988, 0.6336, 0.4067], ["H", "2i", 0.1512, 0.511, 0.1146], ["H", "2i", 0.176, 0.3526, 0.4024], ["H", "2i", 0.1863, 0.3665, 0.9244], ["H", "2i", 0.217, 0.1252, 0.6862], ["H", "2i", 0.2453, 0.0651, 0.0159], ["H", "2i", 0.2764, 0.866, 0.9246], ["H", "2i", 0.3287, 0.6345, 0.2737], ["H", "2i", 0.3405, 0.5917, 0.6147], ["H", "2i", 0.3419, 0.5974, 0.8877], ["H", "2i", 0.4454, 0.3536, 0.5956], ["H", "2i", 0.4916, 0.2009, 0.8298], ["B", "2i", 0.1716, 0.7301, 0.2987], ["B", "2i", 0.4431, 0.7371, 0.2969], ["N", "2i", 0.2825, 0.845, 0.5111]], "relaxed_in": "r²SCAN+rVV10", "starting_structure": "a measured one from the Crystallography Open Database"}, "ground_state": {"method": "r²SCAN+rVV10", "program": "our DFT code", "energy_above_hull_meV_per_atom": 246, "magnetic_order": "none"}, "notes_on_the_results": {"notes": ["The remaining notes are on the crystal's structure and ground state.", "Its volume ends 6% smaller than in the measured structure from which it began. The calculation leaves out thermal and zero-point expansion."]}, "run_times": {"this_property": ["Our DFT code, r²SCAN+rVV10 single point with density of states (56 atoms, 36 k-points, 441-point k-mesh for the density of states): 91 s on 16 vCPUs (AMD EPYC)."]}}